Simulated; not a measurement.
{"series": "added Br, on bare Cu(100)", "what_changes": "the coverage", "about": "These values are gathered from the members' own records, and the series may have further members that aren't given here. A pair of members is compared in the methods that have both. The methods disagree on it if two put it in opposite orders, each by more than any stated margin, and it's otherwise too close to tell if one is within that margin. Signs are counted likewise. A percentage is null where the mean size is within the margin. Agreement between methods doesn't show that they're right.", "quantities": [{"quantity": "the mean energy of 1/2 Br₂(g) → Br(surface), in eV", "methods_and_checks": ["r²SCAN+rVV10, on the lowest structures that a search on learned potentials and DFT's relaxations found. A mean or a change counts from the starting surface. RPBE and rev-vdW-DF2 are single points on the r²SCAN+rVV10 structures and lattice, and of those only rev-vdW-DF2 has dispersion. The cell keeps the untreated lattice, so a modified layer can be strained. Energies have no zero-point, thermal or spin–orbit terms, and none is a barrier. Against measurements, r²SCAN+rVV10 overbound atoms on metals by a mean 12% of their bonds (28% for halogens), where RPBE erred by 5%, and its shifts of levels were off by 38%. Both missed our marks."], "members": [{"member": "1.0 per nm², or 1/16 for each (1×1) cell of the unreconstructed face", "note": "The added atoms lie on the surface, and break none of its back bonds.", "r²SCAN+rVV10": -2.37, "RPBE": -1.52, "rev-vdW-DF2": -1.97}, {"member": "3.9 per nm², or 1/4 for each (1×1) cell of the unreconstructed face", "note": "The added atoms lie on the surface, and break none of its back bonds.", "r²SCAN+rVV10": -2.4, "RPBE": -1.55, "rev-vdW-DF2": -2.02}, {"member": "7.9 per nm², or 1/2 for each (1×1) cell of the unreconstructed face", "note": "The added atoms lie on the surface, and break none of its back bonds.", "r²SCAN+rVV10": -2.2, "RPBE": -1.27, "rev-vdW-DF2": -1.83}, {"member": "11.8 per nm², or 3/4 for each (1×1) cell of the unreconstructed face", "note": "Back bonds broken in the cell: 20. Added atoms that lie beneath a neighbour: 2. Atoms other than H, N, O, S and halogens that lie over 1.2 Å from the starting places that they best match: 3 Cu (up to 5.2 Å; 3 lifted by over 1.5 Å, and at most 4.9).", "r²SCAN+rVV10": -1.61, "RPBE": -0.96, "rev-vdW-DF2": -1.36}, {"member": "15.8 per nm², or 1 for each (1×1) cell of the unreconstructed face", "note": "Back bonds broken in the cell: 56. Added atoms that lie beneath a neighbour: 6. Atoms other than H, N, O, S and halogens that lie over 1.2 Å from the starting places that they best match: 8 Cu (up to 5.9 Å; 8 lifted by over 1.5 Å, and at most 4.4). With so many moved, another matching of the atoms could give far fewer broken and new bonds.", "r²SCAN+rVV10": -1.4, "RPBE": -0.79, "rev-vdW-DF2": -1.18}], "agreement": {"margin": 0.03, "all methods": {"on_each_member's_sign": {"agree": 5, "disagree": 0}, "on_each_pair's_order": {"agree": 9, "disagree": 0, "too_close_to_tell": 1}}, "RPBE against r²SCAN+rVV10": {"on_each_member's_sign": {"agree": 5, "disagree": 0}, "on_each_pair's_order": {"agree": 9, "disagree": 0, "too_close_to_tell": 1}, "mean_difference": 0.778, "mean_absolute_difference_as_percent_of_the_mean_size": 39.0, "mean_absolute_difference_in_changes_between_members_as_percent_of_their_mean_size": 30.4}, "rev-vdW-DF2 against r²SCAN+rVV10": {"on_each_member's_sign": {"agree": 5, "disagree": 0}, "on_each_pair's_order": {"agree": 9, "disagree": 0, "too_close_to_tell": 1}, "mean_difference": 0.324, "mean_absolute_difference_as_percent_of_the_mean_size": 16.2, "mean_absolute_difference_in_changes_between_members_as_percent_of_their_mean_size": 17.8}}}, {"quantity": "the change of the work function, in eV", "methods_and_checks": [{"for": ["1.0 per nm², or 1/16 for each (1×1) cell of the unreconstructed face", "3.9 per nm², or 1/4 for each (1×1) cell of the unreconstructed face", "7.9 per nm², or 1/2 for each (1×1) cell of the unreconstructed face"], "about": "r²SCAN+rVV10, on the lowest structures that a search on learned potentials and DFT's relaxations found. A mean or a change counts from the starting surface. RPBE and rev-vdW-DF2 are single points on the r²SCAN+rVV10 structures and lattice, and of those only rev-vdW-DF2 has dispersion. The cell keeps the untreated lattice, so a modified layer can be strained. Energies have no zero-point, thermal or spin–orbit terms, and none is a barrier. Against measurements, r²SCAN+rVV10 overbound atoms on metals by a mean 12% of their bonds (28% for halogens), where RPBE erred by 5%, and its shifts of levels were off by 38%. Both missed our marks."}, {"for": ["11.8 per nm², or 3/4 for each (1×1) cell of the unreconstructed face", "15.8 per nm², or 1 for each (1×1) cell of the unreconstructed face"], "about": "r²SCAN+rVV10, on the lowest structures that a search on learned potentials and DFT's relaxations found. A mean or a change counts from the starting surface. RPBE and rev-vdW-DF2 are single points on the r²SCAN+rVV10 structures and lattice, and of those only rev-vdW-DF2 has dispersion. The cell keeps the untreated lattice, so a modified layer can be strained. Energies have no zero-point, thermal or spin–orbit terms, and none is a barrier. Against measurements, r²SCAN+rVV10 overbound atoms on metals by a mean 12% of their bonds (28% for halogens), where RPBE erred by 5%, and its shifts of levels were off by 38%. Both missed our marks. A rebuilt layer's shift of levels depends on the structure that its search ended in, which all the methods share. In 76 such layers a second search moved it by a mean 22% (0.24 eV) in r²SCAN+rVV10, and by up to 2 eV, with a change of sign. It moved 78 plain overlayers' shifts by a mean 4%, and seven of those by 0.05 to 0.5 eV."}], "members": [{"member": "1.0 per nm², or 1/16 for each (1×1) cell of the unreconstructed face", "r²SCAN+rVV10": 0.05, "RPBE": 0.05, "rev-vdW-DF2": 0.04}, {"member": "3.9 per nm², or 1/4 for each (1×1) cell of the unreconstructed face", "r²SCAN+rVV10": 0.18, "RPBE": 0.2, "rev-vdW-DF2": 0.13}, {"member": "7.9 per nm², or 1/2 for each (1×1) cell of the unreconstructed face", "r²SCAN+rVV10": 0.46, "RPBE": 0.43, "rev-vdW-DF2": 0.37}, {"member": "11.8 per nm², or 3/4 for each (1×1) cell of the unreconstructed face", "r²SCAN+rVV10": 1.39, "RPBE": 1.42, "rev-vdW-DF2": 1.31}, {"member": "15.8 per nm², or 1 for each (1×1) cell of the unreconstructed face", "r²SCAN+rVV10": 0.96, "RPBE": 0.89, "rev-vdW-DF2": 0.81}], "agreement": {"margin": 0.03, "all methods": {"on_each_member's_sign": {"agree": 5, "disagree": 0}, "on_each_pair's_order": {"agree": 10, "disagree": 0}}, "RPBE against r²SCAN+rVV10": {"on_each_member's_sign": {"agree": 5, "disagree": 0}, "on_each_pair's_order": {"agree": 10, "disagree": 0}, "mean_difference": -0.01, "mean_absolute_difference_as_percent_of_the_mean_size": 4.9, "mean_absolute_difference_in_changes_between_members_as_percent_of_their_mean_size": 7.2}, "rev-vdW-DF2 against r²SCAN+rVV10": {"on_each_member's_sign": {"agree": 5, "disagree": 0}, "on_each_pair's_order": {"agree": 10, "disagree": 0}, "mean_difference": -0.076, "mean_absolute_difference_as_percent_of_the_mean_size": 12.5, "mean_absolute_difference_in_changes_between_members_as_percent_of_their_mean_size": 9.2}}}, {"quantity": "the energy to take off Cu(g), in eV", "methods_and_checks": ["r²SCAN+rVV10. Each value is one local removal from the lowest structure that a search found, with ligands from within 5 Å. What stays behind was only relaxed, so a value is an upper bound, and can jump by several eV between members with the atom that was within reach and how well its hole heals. All the methods share those structures, so their agreement doesn't make such a jump a trend in etching. None has been checked against a measurement. RPBE and rev-vdW-DF2 are single points on the r²SCAN+rVV10 structures and lattice, and of those only rev-vdW-DF2 has dispersion. The cell keeps the untreated lattice, so a modified layer can be strained. Energies have no zero-point, thermal or spin–orbit terms, and none is a barrier."], "members": [{"member": "1.0 per nm², or 1/16 for each (1×1) cell of the unreconstructed face", "note": "Bonds cut: 8 Cu–Cu and 1 Cu–Br.", "r²SCAN+rVV10": 4.59, "RPBE": 3.29, "rev-vdW-DF2": 3.96}, {"member": "3.9 per nm², or 1/4 for each (1×1) cell of the unreconstructed face", "note": "Bonds cut: 8 Cu–Cu and 1 Cu–Br.", "r²SCAN+rVV10": 4.58, "RPBE": 3.22, "rev-vdW-DF2": 3.94}, {"member": "7.9 per nm², or 1/2 for each (1×1) cell of the unreconstructed face", "note": "Bonds cut: 8 Cu–Cu and 2 Cu–Br.", "r²SCAN+rVV10": 4.53, "RPBE": 3.19, "rev-vdW-DF2": 3.91}, {"member": "15.8 per nm², or 1 for each (1×1) cell of the unreconstructed face", "note": "Bonds cut: 4 Cu–Br.", "r²SCAN+rVV10": 4.09, "RPBE": 2.87, "rev-vdW-DF2": 3.51}], "agreement": {"margin": 0.03, "all methods": {"on_each_member's_sign": {"agree": 4, "disagree": 0}, "on_each_pair's_order": {"agree": 4, "disagree": 0, "too_close_to_tell": 2}}, "RPBE against r²SCAN+rVV10": {"on_each_member's_sign": {"agree": 4, "disagree": 0}, "on_each_pair's_order": {"agree": 4, "disagree": 0, "too_close_to_tell": 2}, "mean_difference": -1.3, "mean_absolute_difference_as_percent_of_the_mean_size": 29.3, "mean_absolute_difference_in_changes_between_members_as_percent_of_their_mean_size": 29.7}, "rev-vdW-DF2 against r²SCAN+rVV10": {"on_each_member's_sign": {"agree": 4, "disagree": 0}, "on_each_pair's_order": {"agree": 4, "disagree": 0, "too_close_to_tell": 2}, "mean_difference": -0.618, "mean_absolute_difference_as_percent_of_the_mean_size": 13.9, "mean_absolute_difference_in_changes_between_members_as_percent_of_their_mean_size": 12.3}}}, {"quantity": "the energy to take off CuBr(g), in eV", "methods_and_checks": ["r²SCAN+rVV10. Each value is one local removal from the lowest structure that a search found, with ligands from within 5 Å. What stays behind was only relaxed, so a value is an upper bound, and can jump by several eV between members with the atom that was within reach and how well its hole heals. All the methods share those structures, so their agreement doesn't make such a jump a trend in etching. None has been checked against a measurement. RPBE and rev-vdW-DF2 are single points on the r²SCAN+rVV10 structures and lattice, and of those only rev-vdW-DF2 has dispersion. The cell keeps the untreated lattice, so a modified layer can be strained. Energies have no zero-point, thermal or spin–orbit terms, and none is a barrier."], "members": [{"member": "1.0 per nm², or 1/16 for each (1×1) cell of the unreconstructed face", "note": "Bonds cut: 8 Cu–Cu and 4 Cu–Br. It had none of its 1 ligand, and took 1 from other atoms.", "r²SCAN+rVV10": 4.69, "RPBE": 2.92, "rev-vdW-DF2": 3.93}, {"member": "3.9 per nm², or 1/4 for each (1×1) cell of the unreconstructed face", "note": "Bonds cut: 8 Cu–Cu and 3 Cu–Br. It had 1 of its 1 ligand already.", "r²SCAN+rVV10": 4.71, "RPBE": 2.88, "rev-vdW-DF2": 3.97}, {"member": "7.9 per nm², or 1/2 for each (1×1) cell of the unreconstructed face", "note": "Bonds cut: 8 Cu–Cu and 4 Cu–Br. It had 1 of its 1 ligand already.", "r²SCAN+rVV10": 3.88, "RPBE": 1.73, "rev-vdW-DF2": 3.14}, {"member": "11.8 per nm², or 3/4 for each (1×1) cell of the unreconstructed face", "note": "Bonds cut: 2 Cu–Cu and 3 Cu–Br. It had 1 of its 1 ligand, but by the net change it left 1 of those behind, and took 1 from other atoms.", "r²SCAN+rVV10": 2.64, "RPBE": 1.57, "rev-vdW-DF2": 2.31}, {"member": "15.8 per nm², or 1 for each (1×1) cell of the unreconstructed face", "note": "Bonds cut: 5 Cu–Br. It had 1 of its 1 ligand already.", "r²SCAN+rVV10": 2.88, "RPBE": 1.2, "rev-vdW-DF2": 2.39}], "agreement": {"margin": 0.03, "all methods": {"on_each_member's_sign": {"agree": 5, "disagree": 0}, "on_each_pair's_order": {"agree": 8, "disagree": 2}}, "RPBE against r²SCAN+rVV10": {"on_each_member's_sign": {"agree": 5, "disagree": 0}, "on_each_pair's_order": {"agree": 8, "disagree": 1, "too_close_to_tell": 1}, "mean_difference": -1.7, "mean_absolute_difference_as_percent_of_the_mean_size": 45.2, "mean_absolute_difference_in_changes_between_members_as_percent_of_their_mean_size": 38.8}, "rev-vdW-DF2 against r²SCAN+rVV10": {"on_each_member's_sign": {"agree": 5, "disagree": 0}, "on_each_pair's_order": {"agree": 9, "disagree": 0, "too_close_to_tell": 1}, "mean_difference": -0.612, "mean_absolute_difference_as_percent_of_the_mean_size": 16.3, "mean_absolute_difference_in_changes_between_members_as_percent_of_their_mean_size": 18.7}}}, {"quantity": "the energy to take off CuBr₂(g), in eV", "methods_and_checks": ["r²SCAN+rVV10. Each value is one local removal from the lowest structure that a search found, with ligands from within 5 Å. What stays behind was only relaxed, so a value is an upper bound, and can jump by several eV between members with the atom that was within reach and how well its hole heals. All the methods share those structures, so their agreement doesn't make such a jump a trend in etching. None has been checked against a measurement. RPBE and rev-vdW-DF2 are single points on the r²SCAN+rVV10 structures and lattice, and of those only rev-vdW-DF2 has dispersion. The cell keeps the untreated lattice, so a modified layer can be strained. Energies have no zero-point, thermal or spin–orbit terms, and none is a barrier."], "members": [{"member": "3.9 per nm², or 1/4 for each (1×1) cell of the unreconstructed face", "note": "Bonds cut: 8 Cu–Cu and 7 Cu–Br. It had 1 of its 2 ligands, and took 1 from other atoms.", "r²SCAN+rVV10": 5.47, "RPBE": 3.18, "rev-vdW-DF2": 4.64}, {"member": "7.9 per nm², or 1/2 for each (1×1) cell of the unreconstructed face", "note": "Bonds cut: 8 Cu–Cu and 6 Cu–Br. It had 2 of its 2 ligands already.", "r²SCAN+rVV10": 4.24, "RPBE": 1.43, "rev-vdW-DF2": 3.43}, {"member": "11.8 per nm², or 3/4 for each (1×1) cell of the unreconstructed face", "note": "Bonds cut: 2 Cu–Cu and 3 Cu–Br. It had 2 of its 2 ligands, but by the net change it left 1 of those behind, and took 1 from other atoms.", "r²SCAN+rVV10": 1.98, "RPBE": 0.81, "rev-vdW-DF2": 1.66}, {"member": "15.8 per nm², or 1 for each (1×1) cell of the unreconstructed face", "note": "Bonds cut: 6 Cu–Br. It had 2 of its 2 ligands already.", "r²SCAN+rVV10": 2.6, "RPBE": 0.67, "rev-vdW-DF2": 2.2}], "agreement": {"margin": 0.03, "all methods": {"on_each_member's_sign": {"agree": 4, "disagree": 0}, "on_each_pair's_order": {"agree": 5, "disagree": 1}}, "RPBE against r²SCAN+rVV10": {"on_each_member's_sign": {"agree": 4, "disagree": 0}, "on_each_pair's_order": {"agree": 5, "disagree": 1}, "mean_difference": -2.05, "mean_absolute_difference_as_percent_of_the_mean_size": 57.4, "mean_absolute_difference_in_changes_between_members_as_percent_of_their_mean_size": 43.6}, "rev-vdW-DF2 against r²SCAN+rVV10": {"on_each_member's_sign": {"agree": 4, "disagree": 0}, "on_each_pair's_order": {"agree": 6, "disagree": 0}, "mean_difference": -0.59, "mean_absolute_difference_as_percent_of_the_mean_size": 16.5, "mean_absolute_difference_in_changes_between_members_as_percent_of_their_mean_size": 16.0}}}]}